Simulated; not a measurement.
{"series": "Loss of dmp from M(dmp)3 as a radical, in the gas", "what_changes": "the central atom, M", "about": "These values are gathered from the members' own records, and the series may have further members that aren't given here. A pair of members is compared in the methods that have both. The methods disagree on it if two put it in opposite orders, each by more than any stated margin, and it's otherwise too close to tell if one is within that margin. Signs are counted likewise. A percentage is null where the mean size is within the margin. Agreement between methods doesn't show that they're right.", "quantities": [{"quantity": "the reaction's enthalpy at 298 K, in kJ/mol", "methods_and_checks": [{"for": ["Sc(dmp)3", "Y(dmp)3", "La(dmp)3", "Cr(dmp)3", "Fe(dmp)3", "Ru(dmp)3", "Co(dmp)3", "Ir(dmp)3"], "about": "Single points, in Gaussian bases, on PBE0-D3(BJ) structures, with shared vibrational and spin–orbit terms. CCSD(T) is in a triple-zeta basis, with MP2's correction to quadruple zeta. A member may never have been made. The check that follows covers only the members that are marked as within it. On 30 measured transition metals' bond enthalpies (nearly all to F, Cl or methyl, and none of them to Zr or Hf), ωB97M-V is off by a mean of 18 kJ/mol (4.8%), and passes the marks that were set beforehand."}, {"for": ["Al(dmp)3", "Ga(dmp)3", "In(dmp)3"], "about": "Single points, in Gaussian bases, on PBE0-D3(BJ) structures, with shared vibrational and spin–orbit terms. CCSD(T) is in a triple-zeta basis, with MP2's correction to quadruple zeta. A member may never have been made. The check that follows covers only the members that are marked as within it. On 36 measured main-group bond enthalpies (nearly all to H, halogens or alkyls, and none of them to Ga or In), ωB97M-V is off by a mean of 10 kJ/mol (3.1%), and passes the marks that were set beforehand."}], "members": [{"member": "Sc(dmp)3", "note": "Without the double hybrid the functionals' values of the reaction energy still span 49 kJ/mol, and no CCSD(T) decides between them.", "ωB97M-V": 335.6, "PBE0-D3(BJ)": 302.1, "r²SCAN-D4": 286.9, "ωB97M(2)": 332.2}, {"member": "Y(dmp)3", "note": "Without the double hybrid the functionals' values of the reaction energy still span 54 kJ/mol, and no CCSD(T) decides between them.", "ωB97M-V": 360.7, "PBE0-D3(BJ)": 319.6, "r²SCAN-D4": 306.7, "ωB97M(2)": 345.1}, {"member": "La(dmp)3", "note": "Without the double hybrid the functionals' values of the reaction energy still span 51 kJ/mol, and no CCSD(T) decides between them.", "ωB97M-V": 337.2, "PBE0-D3(BJ)": 302.3, "r²SCAN-D4": 286.2, "ωB97M(2)": 323.9}, {"member": "Cr(dmp)3", "ωB97M-V": 158.5, "PBE0-D3(BJ)": 148.7, "r²SCAN-D4": 166.1, "ωB97M(2)": 172.2}, {"member": "Fe(dmp)3", "note": "The methods disagree on the spin of Fe(dmp)3: the doublet is lower in ωB97M(2). Every value is for the quartet. The methods disagree on the spin of Fe(dmp)2: the triplet is lower in ωB97M(2). Every value is for the quintet.", "ωB97M-V": 138.4, "PBE0-D3(BJ)": 133.4, "r²SCAN-D4": 156.2, "ωB97M(2)": 156.4}, {"member": "Ru(dmp)3", "ωB97M-V": 205.6, "PBE0-D3(BJ)": 195.7, "r²SCAN-D4": 180.8, "ωB97M(2)": 196.7}, {"member": "Co(dmp)3", "note": "The reaction energy by ωB97M(2) lies 70 kJ/mol outside the range of ωB97M-V, PBE0-D3(BJ) and r²SCAN-D4. Either side may be wrong, as where one determinant describes a species badly. The methods disagree on the spin of Co(dmp)3: the triplet is lower in PBE0-D3(BJ). Every value is for the singlet. The methods disagree on the spin of Co(dmp)2: the quartet is lower in PBE0-D3(BJ). Every value is for the doublet.", "ωB97M-V": 117.1, "PBE0-D3(BJ)": 102.5, "r²SCAN-D4": 127.7, "ωB97M(2)": 197.3}, {"member": "Ir(dmp)3", "ωB97M-V": 290.9, "PBE0-D3(BJ)": 275.7, "r²SCAN-D4": 263.9, "ωB97M(2)": 307.6}, {"member": "Al(dmp)3", "ωB97M-V": 356.5, "PBE0-D3(BJ)": 315.7, "r²SCAN-D4": 300.4, "ωB97M(2)": 342.4}, {"member": "Ga(dmp)3", "ωB97M-V": 318.6, "PBE0-D3(BJ)": 297.0, "r²SCAN-D4": 280.4, "ωB97M(2)": 317.7}, {"member": "In(dmp)3", "ωB97M-V": 279.7, "PBE0-D3(BJ)": 256.9, "r²SCAN-D4": 238.9, "ωB97M(2)": 276.3}], "agreement": {"margin": 4.0, "all methods": {"on_each_member's_sign": {"agree": 11, "disagree": 0}, "on_each_pair's_order": {"agree": 50, "disagree": 2, "too_close_to_tell": 3}}, "PBE0-D3(BJ) against ωB97M-V": {"on_each_member's_sign": {"agree": 11, "disagree": 0}, "on_each_pair's_order": {"agree": 53, "disagree": 0, "too_close_to_tell": 2}, "mean_difference": -22.7, "mean_absolute_difference_as_percent_of_the_mean_size": 8.6, "mean_absolute_difference_in_changes_between_members_as_percent_of_their_mean_size": 14.5}, "r²SCAN-D4 against ωB97M-V": {"on_each_member's_sign": {"agree": 11, "disagree": 0}, "on_each_pair's_order": {"agree": 54, "disagree": 0, "too_close_to_tell": 1}, "mean_difference": -27.7, "mean_absolute_difference_as_percent_of_the_mean_size": 13.0, "mean_absolute_difference_in_changes_between_members_as_percent_of_their_mean_size": 29.6}, "ωB97M(2) against ωB97M-V": {"on_each_member's_sign": {"agree": 11, "disagree": 0}, "on_each_pair's_order": {"agree": 50, "disagree": 2, "too_close_to_tell": 3}, "mean_difference": 6.27, "mean_absolute_difference_as_percent_of_the_mean_size": 6.5, "mean_absolute_difference_in_changes_between_members_as_percent_of_their_mean_size": 25.5}}}]}